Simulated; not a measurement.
{"formula": "K2NaNpO5", "space_group": "Immm", "property": "spin–orbit splittings at the band edges", "method": {"name": "r²SCAN with spin–orbit coupling", "program": "dft", "known_error": "In our tests on 11 semiconductors with no atom heavier than tellurium, r²SCAN's split-off energies were typically 5% under the measured ones (in Carrier and Wei, arXiv:cond-mat/0403409), while its gaps are usually too narrow, and its spin splittings have had only one test against measurement (Sakano et al., arXiv:1205.3005)."}, "notes": ["The bands, and so the gap, were made self-consistent with spin–orbit coupling, with no atom moved.", "The crystal has an inversion, which with time reversal keeps every level twofold, so no band's spins are split.", "Coordinates of k are in the reciprocal axes of the conventional cell.", "The remaining notes are on the crystal's structure and ground state.", "Where empty 5f levels set the gap, that in r²SCAN can be far narrower than a hybrid functional's, and we haven't tested it against measurement.", "With spin–orbit coupling a gap in r²SCAN is usually too narrow, so it needn't be nearer the real one than the gap without."], "values": {"r²SCAN_gap_without_the_coupling_eV": 1.25, "r²SCAN_gap_with_the_coupling_eV": 0.9, "valence_top_at": "near k = (0, 0.58, 0)", "conduction_bottom_at": "zone-boundary point k = (0.5, 0, 0.5)", "valence_spin_splitting_meV": 0, "valence_spin_splitting_coefficient_α_eV_Å": 0, "conduction_spin_splitting_meV": 0, "conduction_spin_splitting_coefficient_α_eV_Å": 0}, "structure": {"cell": {"a": 4.282, "b": 5.908, "c": 12.493}, "sites": [["K", "4i", 0, 0, 0.2787], ["Na", "2b", 0, 0.5, 0.5], ["Np", "2d", 0.5, 0, 0.5], ["O", "2c", 0.5, 0.5, 0], ["O", "8l", 0, 0.2696, 0.1112]], "relaxed_in": "r²SCAN", "starting_structure": "a calculated one from the Alexandria database"}, "ground_state": {"method": "r²SCAN", "program": "dft", "energy_above_hull_meV_per_atom": 98, "magnetic_order": "none"}, "notes_on_the_results": {"notes": ["Without the coupling, neither edge is a threefold level that lies clear of the other bands, so no split-off energy is given."]}, "run_times": {"this_property": ["r²SCAN+SOC single point with band energies (9 atoms, 64 k-points, with a search for the band edges over many further k-points): 66 s on 16 vCPUs (Intel Xeon)."]}}